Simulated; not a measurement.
{"title": "Si₂H₆(g) → SiH₃* + SiH₃*, at two bonded surface atoms (bare Ga and bare Sb) on GaSb(110)", "sort": "dissociative adsorption", "process": "epitaxy on GaSb from the vapour, or its doping, pretreatment or contamination", "equation": "Si₂H₆(g) → SiH₃* + SiH₃*", "surface": "GaSb(110): unreconstructed, and the face of cleavage rather than the usual one of growth. It is clean. The site is two bonded surface atoms (Ga and Sb), which are bare. In the equation, * marks a group on the surface.", "molecules": ["disilane"], "series": [{"series": "dissociative adsorption, as the reaction changes (crystal: GaSb; face: (110); cover of the other sites: none; at two bonded surface atoms (bare Ga and bare Sb))", "what_changes": "the reaction", "here": "Si₂H₆(g) → SiH₃* + SiH₃*"}, {"series": "dissociative adsorption, as the crystal changes (reaction: Si₂H₆(g) → SiH₃* + SiH₃*; face: (110); cover of the other sites: none; site: two bonded surface atoms)", "what_changes": "the crystal", "here": "GaSb, at two bonded surface atoms (bare Ga and bare Sb)"}], "method": {"slab": "The slab has 5 atomic layers, and was built at the bulk's r²SCAN+rVV10 lattice constants. Its lowest layer is held, as is the underside's ending of H. The top's reconstruction and cover were chosen, and weren't tested against others. For this record DFT relaxed all but the 24 held atoms of the slab's 72 (Ga₃₀Sb₃₀H₁₂), in a periodic cell of 12.95 by 12.21 Å at 90° (1.58 nm²) that is 27.5 Å high.", "dft": "Plane-wave PAW DFT in our DFT code, with a cutoff of 510 eV (around which the plane waves fade out), a 2×2 mesh of k-points shifted from Γ by 0.5 and 0.5 of a step, Gaussian smearing of 0.02 eV and a dipole correction. Each gas is one molecule in a box, at the same cutoff. Structures were converged on r²SCAN+rVV10's own forces, to 0.03 eV/Å unless a doubt says otherwise, by our optimiser, in which a learned potential only chooses the next point. Each energy is then a single point with a search for lower electronic states, magnetic ones included. The values in HSE06-D3(BJ), rev-vdW-DF2, RPBE and ωB97M-V are such single points on r²SCAN+rVV10's structures, and not those methods' own minima or saddles. RPBE has no dispersion term, so can put a state that dispersion binds, as it does a large adsorbed molecule, far too high.", "search": "Paths were searched with the potential PET-MAD (PET-MAD-S 1.6, learned from r²SCAN without spin), with D3(BJ) added. From 2 choices of reacting atoms it relaxed 111 poses with the bonds half made, tried to climb from 17 of them to saddles, and drove the bonds from 10 other starts, and found 11 paths, repeats included. The choices were of these sorts: SiH₃ goes to the Ga atom and SiH₃ to the Sb atom; SiH₃ goes to the Sb atom and SiH₃ to the Ga atom. 2 of the lowest paths were then tried in DFT. The record gives one that runs downhill from the gas if there is one, and otherwise the lowest, preferring those without side reactions. Each saddle has a negative curvature in DFT, and was followed down on both sides. A lower path, or another reaction altogether, may exist. Any barrier between the gas and the path's start wasn't searched for in DFT.", "zero_point_terms": "They are harmonic, from the vibrations of 14 atoms at and around the reacting bonds, with all the others held. Each is for r²SCAN+rVV10's own states, and needn't suit a method whose value is between others.", "warnings": "The optimiser's points go through the program's interface for dynamics, which can warn of a trajectory's energy whenever the search jumps to an unrelated structure. A real change of electronic state at a given structure shows against its single point, and is then listed as a doubt."}, "known_errors": ["This sort of step missed our check against measurements. Against 3 measured activation energies of hydrides' and HCl's sticking on Si(001) and Ge(001), with zero-point terms added and the lowest of our mechanisms for each, r²SCAN+rVV10 was off by 0.33 eV on average (98% of their mean size), and too low in each. On the same structures the error was 0.26 eV (77%) in HSE06-D3(BJ), 0.21 eV (62%) in rev-vdW-DF2, 0.19 eV (57%) in RPBE. An apparent activation energy of sticking is only a rough measure of the saddle's energy from the gas.", "In 94 random steps of this kind, a second search with two to four times the tries found a path more than 0.1 eV lower, or one with no barrier, in 6, where barriers averaged 1.0 eV. Six slower ones hadn't ended, and neither search can find a mechanism that wasn't among its routes.", "On our structures, mostly of non-metals, VASP's single points repeated 133 of r²SCAN+rVV10's barriers to 0.008 eV on average (1% of their mean size), and 159 reaction energies to 0.012 eV (1%). A finer k-mesh moved such values by under 0.01 eV on average (under 1%), and by 0.17 eV at most.", "Energies are electronic ones, extrapolated to no smearing, with no zero-point, thermal or entropy terms and no spin–orbit coupling. They hold for this slab and coverage, and the slab's size wasn't varied for this case."], "reacting_bonds": {"site_and_mechanism": "SiH₃ goes to the Sb atom and SiH₃ to the Ga atom", "bonds_to_form": ["Si73–Sb4", "Si74–Ga8"], "bonds_to_break": ["Si73–Si74"]}, "outcome": "One saddle was found on the path.", "values": [{"quantity": "barrier", "definition": "The energy of the saddle less that of the adsorbed complex. The path itself starts 0.18 eV above the latter, and no barrier between those two was calculated.", "eV": {"r²SCAN+rVV10": 1.56, "HSE06-D3(BJ)": 1.54, "rev-vdW-DF2": 1.53, "RPBE": 1.39, "ωB97M-V": 1.79}, "agreement": "The slab's 4 methods with dispersion span 0.26 eV, or 17% of r²SCAN+rVV10's value.", "zero_point_term_to_add_eV": {"r²SCAN+rVV10": -0.05}}, {"quantity": "saddle's energy from the gas", "definition": "The energy of the saddle less that of the reactants apart. It's negative where the saddle lies below the gas's level.", "eV": {"r²SCAN+rVV10": 1.0, "HSE06-D3(BJ)": 0.74, "rev-vdW-DF2": 1.05, "RPBE": 1.64, "ωB97M-V": 1.13}, "agreement": "The slab's 4 methods with dispersion agree on the sign, and span 0.39 eV, or 39% of r²SCAN+rVV10's value. RPBE, without dispersion, has the same sign as r²SCAN+rVV10.", "zero_point_term_to_add_eV": {"r²SCAN+rVV10": -0.03}}, {"quantity": "reverse barrier", "definition": "The energy of the saddle less that of the path's end.", "eV": {"r²SCAN+rVV10": 1.85, "HSE06-D3(BJ)": 1.91, "rev-vdW-DF2": 1.76, "RPBE": 1.64, "ωB97M-V": 2.13}, "agreement": "The slab's 4 methods with dispersion span 0.37 eV, or 20% of r²SCAN+rVV10's value.", "zero_point_term_to_add_eV": {"r²SCAN+rVV10": -0.04}}, {"quantity": "largest rise", "definition": "Each method's own largest rise from one state to a later one, between the reactants and the products, among the states that it calculated. In r²SCAN+rVV10 it's from the adsorbed complex to the saddle.", "eV": {"r²SCAN+rVV10": 1.56, "HSE06-D3(BJ)": 1.54, "rev-vdW-DF2": 1.53, "RPBE": 1.64, "ωB97M-V": 1.79}, "agreement": "The slab's 4 methods with dispersion span 0.26 eV, or 17% of r²SCAN+rVV10's value.", "zero_point_term_to_add_eV": {"r²SCAN+rVV10": -0.05}}, {"quantity": "adsorption energy", "definition": "The energy of the adsorbed complex less that of the reactants apart. It's negative where the gas binds, before it reacts. Only places near the reacting sites were searched.", "eV": {"r²SCAN+rVV10": -0.56, "HSE06-D3(BJ)": -0.8, "rev-vdW-DF2": -0.48, "RPBE": 0.25, "ωB97M-V": -0.66}, "agreement": "The slab's 4 methods with dispersion agree on the sign, and span 0.32 eV, or 57% of r²SCAN+rVV10's value. RPBE, without dispersion, has the opposite sign to r²SCAN+rVV10.", "zero_point_term_to_add_eV": {"r²SCAN+rVV10": 0.02}}, {"quantity": "reaction energy", "definition": "The energy of the path's end less that of the reactants apart. It's negative where the step releases energy. The product is the minimum in which this path ends, and may not be the lowest.", "eV": {"r²SCAN+rVV10": -0.85, "HSE06-D3(BJ)": -1.17, "rev-vdW-DF2": -0.71, "RPBE": 0.0, "ωB97M-V": -0.99}, "agreement": "The slab's 4 methods with dispersion agree on the sign, and span 0.46 eV, or 54% of r²SCAN+rVV10's value.", "zero_point_term_to_add_eV": {"r²SCAN+rVV10": 0.01}}], "rate_constants": {"about": "log₁₀ of rates in s⁻¹ over one saddle at one site, by harmonic transition-state theory. Each takes its method's energies, and r²SCAN+rVV10's quantum vibrations of the atoms that the zero-point terms cover, with those under 50 cm⁻¹ raised to that. The spread is that of the methods with dispersion. It isn't the whole error, since tunnelling, other paths, anharmonic motion and the other atoms' entropy are left out. None is given where a barrier is too low for the theory, or from a molecule that the method binds by under 3kT. They haven't been checked against measurements, and aren't rates of growth or etching.", "tables": [{"of": "From the gas over the saddle. It's for a free site and an ideal gas at 1 Torr, and holds while adsorbed molecules mostly desorb again. None is given where they would mostly fill the site.", "rates": [{"celsius": 400, "log10_per_second": {"r²SCAN+rVV10": -5.8, "HSE06-D3(BJ)": -3.9, "rev-vdW-DF2": -6.2, "RPBE": -10.6, "ωB97M-V": -6.8}, "spread_in_decades": 2.9}, {"celsius": 550, "log10_per_second": {"r²SCAN+rVV10": -4.3, "HSE06-D3(BJ)": -2.8, "rev-vdW-DF2": -4.7, "RPBE": -8.2, "ωB97M-V": -5.1}, "spread_in_decades": 2.3}, {"celsius": 700, "log10_per_second": {"r²SCAN+rVV10": -3.3, "HSE06-D3(BJ)": -2.0, "rev-vdW-DF2": -3.6, "RPBE": -6.6, "ωB97M-V": -4.0}, "spread_in_decades": 2.0}]}, {"of": "From the adsorbed complex over the saddle. The molecule can desorb instead, so this doesn't rank gases by how readily they react.", "rates": [{"celsius": 400, "log10_per_second": {"r²SCAN+rVV10": 1.0, "HSE06-D3(BJ)": 1.1, "rev-vdW-DF2": 1.3, "RPBE": null, "ωB97M-V": -0.7}, "spread_in_decades": 2.0}, {"celsius": 550, "log10_per_second": {"r²SCAN+rVV10": 3.1, "HSE06-D3(BJ)": 3.2, "rev-vdW-DF2": 3.3, "RPBE": null, "ωB97M-V": 1.7}, "spread_in_decades": 1.6}, {"celsius": 700, "log10_per_second": {"r²SCAN+rVV10": 4.5, "HSE06-D3(BJ)": 4.6, "rev-vdW-DF2": 4.7, "RPBE": null, "ωB97M-V": 3.4}, "spread_in_decades": 1.3}]}, {"of": "Backwards from the path's end over the saddle.", "rates": [{"celsius": 400, "log10_per_second": {"r²SCAN+rVV10": -1.6, "HSE06-D3(BJ)": -2.0, "rev-vdW-DF2": -0.9, "RPBE": 0.0, "ωB97M-V": -3.6}, "spread_in_decades": 2.7}, {"celsius": 550, "log10_per_second": {"r²SCAN+rVV10": 0.9, "HSE06-D3(BJ)": 0.5, "rev-vdW-DF2": 1.5, "RPBE": 2.2, "ωB97M-V": -0.8}, "spread_in_decades": 2.3}, {"celsius": 700, "log10_per_second": {"r²SCAN+rVV10": 2.6, "HSE06-D3(BJ)": 2.3, "rev-vdW-DF2": 3.1, "RPBE": 3.7, "ωB97M-V": 1.2}, "spread_in_decades": 1.9}]}]}, "states": {"about": "All of these are r²SCAN+rVV10's, unless a key names another method. An atom's number is its place in the cell, and a bonded neighbour is any atom within about 1.3 times the sum of the covalent radii, which at a saddle can be a mere contact. Energies count from the surface before the step, with any arriving gas far away. An imaginary wavenumber is from DFT's curvature along a direction that the optimiser's model gave, so its size is a lower limit. Stiff vibrations are the harmonic ones above 1300 cm⁻¹, of the atoms around the reacting bonds alone. Bader's charges are left out where their basins were doubtful, and on a slab with covalent bonds between like atoms, where their signs can mislead. Löwdin's are on another scale, and are too positive by the electrons that their orbitals miss, as their mean shows. A slab's gap and edges are those of the whole thin slab at its k-points, surface states and underside included, so they aren't the material's own. Those points omit Γ, so they can overstate even the slab's gap, and serve only to compare states. Where a molecule has no bound empty level, its LUMO is a state of its box. The dipole is the whole cell's, and is positive where its positive end is on top.", "in_order": [{"state": "the surface before the step", "is": "a minimum", "bonded_neighbours_Å": {"Sb4": "Ga7 2.63, Ga8 2.63, Ga16 2.67", "Ga8": "Sb20 2.61, Sb5 2.63, Sb4 2.63"}, "bader_charges_e": {"Sb4": -0.29, "Ga8": 0.33}, "loewdin_charges_e": {"Sb4": 0.07, "Ga8": 0.02, "mean of all atoms": 0.03}, "gap_eV": {"r²SCAN+rVV10": 1.35, "HSE06-D3(BJ)": 1.69}, "band_edges_from_the_vacuum_eV": {"r²SCAN+rVV10": {"highest_filled": -5.06, "lowest_empty": -3.72}, "HSE06-D3(BJ)": {"highest_filled": -5.2, "lowest_empty": -3.51}}, "dipole_e_Å": 0.03}, {"state": "the arriving gas", "is": "a molecule of Si₂H₆", "lengths_Å": {"Si73–Si74": 2.34}, "stiff_vibrations_per_cm": [2209, 2214, 2215, 2216, 2224, 2225], "bonded_neighbours_Å": {"Si73": "H78 1.48, H79 1.48, H80 1.48, Si74 2.34", "Si74": "H77 1.48, H76 1.48, H75 1.48, Si73 2.34"}, "loewdin_charges_e": {"Si73": 0.4, "Si74": 0.4, "mean of all atoms": 0.05}, "homo_lumo_gap_eV": {"r²SCAN+rVV10": 7.19, "HSE06-D3(BJ)": 7.45}}, {"state": "the adsorbed complex", "is": "a minimum off the path, the lowest that was found with the gas whole, which may lie at another site", "energy_eV": -0.56, "lengths_Å": {"Si73–Si74": 2.35, "H80–Ga9": 2.23, "H76–Ga8": 2.24}, "stiff_vibrations_per_cm": [2049, 2066, 2205, 2213, 2217, 2224], "bonded_neighbours_Å": {"Ga8": "Sb20 2.62, Sb5 2.64, Sb4 2.64", "Ga9": "Sb21 2.62, Sb5 2.64, Sb6 2.64", "Si73": "H78 1.48, H79 1.49, H80 1.51, Si74 2.35", "Si74": "H75 1.48, H77 1.49, H76 1.51, Si73 2.35", "H76": "Si74 1.51", "H80": "Si73 1.51"}, "bader_charges_e": {"Ga8": 0.37, "Ga9": 0.37, "Si73": 2.03, "Si74": 2.03, "H76": -0.7, "H80": -0.7, "sum over the atoms from the gas": -0.04}, "loewdin_charges_e": {"Ga8": -0.01, "Ga9": -0.01, "Si73": 0.41, "Si74": 0.41, "H76": -0.09, "H80": -0.09, "mean of all atoms": 0.03}, "gap_eV": {"r²SCAN+rVV10": 1.39, "HSE06-D3(BJ)": 1.74}, "dipole_e_Å": 0.21}, {"state": "the path's start", "is": "a minimum", "energy_eV": -0.38, "lengths_Å": {"Si73–Sb4": 4.04, "Si74–Ga8": 3.33, "Si73–Si74": 2.35}}, {"state": "the saddle", "is": "a saddle", "energy_eV": 1.0, "lengths_Å": {"Si73–Sb4": 2.68, "Si74–Ga8": 2.65, "Si73–Si74": 2.71}, "angles_deg": {"Si74–Si73–Sb4": 76, "Si73–Si74–Ga8": 92}, "imaginary_wavenumber_per_cm": 159, "stiff_vibrations_per_cm": [1540, 2039, 2115, 2134, 2159, 2195], "bonded_neighbours_Å": {"Sb4": "Ga7 2.62, Ga8 2.66, Ga16 2.67, Si73 2.68", "Ga8": "H77 1.83, Sb20 2.62, Sb5 2.63, Sb4 2.66, Si74 2.65", "Si73": "H80 1.49, H78 1.50, H79 1.51, Sb4 2.68, Si74 2.71", "Si74": "H75 1.50, H76 1.50, H77 1.62, Ga8 2.65, Si73 2.71"}, "bader_charges_e": {"Sb4": -0.35, "Ga8": 0.47, "Si73": 2.19, "Si74": 1.62, "sum over the atoms from the gas": -0.24}, "loewdin_charges_e": {"Sb4": 0.2, "Ga8": -0.06, "Si73": 0.4, "Si74": 0.24, "mean of all atoms": 0.03}, "gap_eV": {"r²SCAN+rVV10": 1.29, "HSE06-D3(BJ)": 1.66}, "dipole_e_Å": -0.11, "other_bonds_since_the_reactants": "Ga8–H77 formed"}, {"state": "the path's end", "is": "a minimum", "energy_eV": -0.85, "lengths_Å": {"Si73–Sb4": 2.56, "Si74–Ga8": 2.4, "Si73–Si74": 4.83}, "stiff_vibrations_per_cm": [2174, 2178, 2189, 2194, 2201, 2231], "bonded_neighbours_Å": {"Sb4": "Si73 2.56, Ga7 2.64, Ga16 2.65, Ga8 2.74", "Ga8": "Si74 2.40, Sb20 2.65, Sb5 2.65, Sb4 2.74", "Si73": "H78 1.48, H80 1.49, H79 1.49, Sb4 2.56", "Si74": "H77 1.49, H75 1.49, H76 1.49, Ga8 2.40"}, "bader_charges_e": {"Sb4": -0.38, "Ga8": 0.29, "Si73": 2.15, "Si74": 1.99, "sum over the atoms from the gas": 0.02}, "loewdin_charges_e": {"Sb4": 0.21, "Ga8": -0.19, "Si73": 0.42, "Si74": 0.35, "mean of all atoms": 0.03}, "gap_eV": {"r²SCAN+rVV10": 1.38, "HSE06-D3(BJ)": 1.74}, "dipole_e_Å": 0.02}]}, "structures": {"about": "Positions in Å of the reacting groups and the atoms that hold them, with the vacuum along +z. The slab is periodic in its plane, so two bonded atoms may be printed a cell apart. The minima and saddles are r²SCAN+rVV10's.", "the path's start": "Sb4 2.15 4.26 16.27; Sb5 6.48 4.28 16.29; Ga7 0.00 5.56 15.54; Ga8 4.31 5.63 15.62; Ga16 2.16 2.99 13.93; Sb20 4.32 7.56 13.84; Si73 3.80 5.25 19.83; Si74 3.50 7.14 18.47; H75 2.09 7.31 18.04; H76 3.99 8.39 19.11; H77 4.33 7.00 17.21; H78 4.55 5.64 21.05; H79 2.47 4.73 20.24; H80 4.55 4.19 19.12", "the saddle": "Sb4 2.22 4.51 15.97; Sb5 6.50 4.26 16.32; Ga7 -0.11 5.62 15.51; Ga8 4.49 5.88 15.83; Ga16 2.11 2.92 13.83; Sb20 4.35 7.58 13.84; Si73 2.69 3.75 18.49; Si74 3.77 6.24 18.35; H75 2.62 7.18 18.53; H76 4.82 6.61 19.36; H77 4.44 7.12 17.17; H78 2.23 4.37 19.77; H79 1.74 2.59 18.41; H80 4.03 3.12 18.58", "the path's end": "Sb4 2.21 4.55 15.86; Sb5 6.44 4.26 16.32; Ga7 -0.18 5.62 15.53; Ga8 4.49 6.05 16.13; Ga16 2.17 2.93 13.77; Sb20 4.33 7.50 13.92; Si73 1.95 2.74 17.66; Si74 3.96 7.10 18.22; H75 2.51 7.44 18.30; H76 4.23 6.09 19.29; H77 4.74 8.32 18.54; H78 1.81 3.33 19.01; H79 0.76 1.91 17.34; H80 3.16 1.88 17.61"}, "run_times": ["relaxations with the learned potential PET-MAD and D3(BJ) (72 atoms): 19 s on 8 vCPUs (AMD EPYC).", "search for the step's paths with the learned potential PET-MAD and D3(BJ) (80 atoms): 2,104 s on 16 vCPUs (AMD EPYC).", "r²SCAN+rVV10 relaxation in our DFT code, with the learned potential PET-MAD choosing the steps, 4 runs (72 to 80 atoms): 82 to 235 s each on 16 vCPUs (AMD EPYC, Intel Xeon).", "r²SCAN+rVV10 single point in our DFT code, with a search for lower electronic states, 7 runs (72 to 80 atoms): 120 to 262 s each on 16 vCPUs (AMD EPYC, AMD EPYC 9755, Intel Xeon).", "r²SCAN+rVV10 relaxation of a molecule in our DFT code, with the learned potential PET-MAD choosing the steps (8 atoms): 16 s on 8 vCPUs (AMD EPYC).", "r²SCAN+rVV10 single point of a molecule in our DFT code, with a search for lower electronic states (8 atoms): 25 s on 8 vCPUs (AMD EPYC).", "r²SCAN+rVV10 search for saddles and their ends in our DFT code, with the learned potential PET-MAD choosing the steps (80 atoms): 1,878 s on 16 vCPUs (Intel Xeon).", "rev-vdW-DF2 single point of a molecule in our DFT code, with a search for lower electronic states (8 atoms): 11 s on 8 vCPUs (AMD EPYC).", "RPBE single point of a molecule in our DFT code, with a search for lower electronic states (8 atoms): 6 s on 8 vCPUs (AMD EPYC).", "HSE06-D3(BJ) single point of a molecule in our DFT code, with a search for lower electronic states (8 atoms): 13 s on 8 vCPUs (AMD EPYC).", "ωB97M-V single point of a molecule in our DFT code, with a search for lower electronic states (8 atoms): 54 s on 8 vCPUs (AMD EPYC).", "rev-vdW-DF2 single point in our DFT code, with a search for lower electronic states (72 atoms): 122 s on 16 vCPUs (Intel Xeon).", "RPBE single point in our DFT code, with a search for lower electronic states (72 atoms): 173 s on 16 vCPUs (AMD EPYC 9755).", "HSE06-D3(BJ) single point in our DFT code, with a search for lower electronic states (72 atoms): 30 s on one H100.", "ωB97M-V single point in our DFT code, with a search for lower electronic states (72 atoms): 83 s on one H100.", "rev-vdW-DF2 single points on 3 structures in our DFT code, with a search for lower electronic states (80 atoms): 359 s on 16 vCPUs (Intel Xeon).", "RPBE single points on 3 structures in our DFT code, with a search for lower electronic states (80 atoms): 941 s on 16 vCPUs (Intel Xeon).", "HSE06-D3(BJ) single points on 3 structures in our DFT code, with a search for lower electronic states (80 atoms): 78 s on one H100.", "ωB97M-V single points on 3 structures in our DFT code, with a search for lower electronic states (80 atoms): 241 s on one H100.", "r²SCAN+rVV10 force constants by finite differences in our DFT code, 4 runs (72 to 80 atoms): 545 to 4,737 s each on 16 vCPUs (AMD EPYC, Intel Xeon).", "r²SCAN+rVV10 force constants by finite differences in our DFT code (8 atoms): 80 s on 8 vCPUs (AMD EPYC)."]}